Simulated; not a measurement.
{"formula": "MgHg2Te3", "space_group": "Cmc2_1", "property": "Seebeck coefficient against doping and temperature", "of": {"carriers": "electrons"}, "method": {"name": "Boltzmann equation at a constant relaxation time, on HSE06's bands with spin–orbit coupling, as our own script fitted them to its levels and r²SCAN's", "program": "The DFT code and BoltzTraP2 26.3.1", "known_error": "In our tests on 16 doped crystals with gaps under 1 eV in r²SCAN, it missed 66 measured coefficients by 20 μV/K in the median, and nine in ten by under 70."}, "notes": ["BoltzTraP2 interpolated the bands from 121 k-points that symmetry leaves distinct, and misses further points near the edges by about 1 meV.", "Each mass is that of one parabolic band with as many electrons and the same conductivity or Seebeck coefficient.", "The values without an axis are for grains of all orientations side by side.", "While one sign of carrier conducts, the coefficient depends on how the relaxation time changes with energy, and not on its length. The second set of values has scattering in proportion to the density of states, which in doped crystals missed measurements by more, nearly always falling short, and sometimes had the wrong sign.", "The highest power factor is sought among the dopings of 10¹⁷ to 10²¹ per cm³ that give the coefficient the carriers' own sign, and leave the Fermi level within 0.5 eV of the gap.", "Doping only moves the Fermi level in the static crystal's bands, which is crude at 10²¹ per cm³. Phonon drag and polarons are left out, and whether the crystal can be so doped or so heated isn't calculated.", "The remaining notes are on the crystal's structure and ground state.", "Without spin–orbit coupling, a narrow gap in r²SCAN+rVV10 of a compound of Sb, Te, Hg or Tl can be too wide as well as too narrow.", "With spin–orbit coupling a gap in r²SCAN+rVV10 is usually too narrow, so it needn't be nearer the real one than the gap without."], "caution": "Some of these results are doubtful; see the notes after them.", "structure": {"cell": {"a": 13.738, "b": 7.936, "c": 7.547}, "sites": [["Mg", "4a", 0, 0.1654, 0], ["Hg", "8b", 0.167, 0.3314, 0.4991], ["Te", "4a", 0, 0.1616, 0.3684], ["Te", "8b", 0.1642, 0.3326, 0.8743]], "relaxed_in": "r²SCAN+rVV10", "starting_structure": "a calculated one from the Open Quantum Materials Database"}, "values": {"net_doping_per_cm3": [1e+18, 1e+19, 1e+20, 1e+21], "seebeck_coefficient_microvolt_per_K": {"300 K": [-184, -59, null, null], "600 K": [-274, -113, null, null], "900 K": [-330, -158, null, null]}, "seebeck_coefficient_with_scattering_by_density_of_states_microvolt_per_K": {"300 K": [-134, -25, null, null], "600 K": [-212, -58, null, null], "900 K": [-263, -91, null, null]}, "seebeck_coefficient_by_axis_microvolt_per_K": {"a": {"300 K": [-184, -59, null, null], "600 K": [-273, -112, null, null], "900 K": [-330, -157, null, null]}, "b": {"300 K": [-184, -59, null, null], "600 K": [-273, -112, null, null], "900 K": [-330, -157, null, null]}, "c": {"300 K": [-184, -60, null, null], "600 K": [-274, -114, null, null], "900 K": [-332, -159, null, null]}}, "conductivity_over_relaxation_time_1e18_per_ohm_m_s": {"300 K": [0.3, 2.5, null, null], "600 K": [0.27, 2.3, null, null], "900 K": [0.24, 2.1, null, null]}, "conductivity_over_relaxation_time_by_axis_1e18_per_ohm_m_s": {"a": {"300 K": [0.29, 2.3, null, null], "600 K": [0.25, 2.2, null, null], "900 K": [0.23, 2.0, null, null]}, "b": {"300 K": [0.29, 2.4, null, null], "600 K": [0.26, 2.2, null, null], "900 K": [0.23, 2.1, null, null]}, "c": {"300 K": [0.33, 2.7, null, null], "600 K": [0.29, 2.5, null, null], "900 K": [0.27, 2.4, null, null]}}, "undoped_seebeck_coefficient_microvolt_per_K": {"600 K": -534, "900 K": -352}, "undoped_seebeck_coefficient_with_scattering_by_density_of_states_microvolt_per_K": {"600 K": -697, "900 K": -462}, "undoped_seebeck_coefficient_by_axis_microvolt_per_K": {"a": {"600 K": -511, "900 K": -340}, "b": {"600 K": -507, "900 K": -338}, "c": {"600 K": -580, "900 K": -377}}, "undoped_conductivity_over_relaxation_time_1e18_per_ohm_m_s": {"600 K": 0.00092, "900 K": 0.025}, "undoped_conductivity_over_relaxation_time_by_axis_1e18_per_ohm_m_s": {"a": {"600 K": 0.00088, "900 K": 0.024}, "b": {"600 K": 0.00091, "900 K": 0.024}, "c": {"600 K": 0.00097, "900 K": 0.027}}, "undoped_carriers_of_each_sign_per_cm3": {"600 K": 2900000000000000.0, "900 K": 8.8e+16}, "fermi_level_above_the_conduction_band_bottom_eV": {"300 K": [0.03, 0.17, null, null], "600 K": [-0.03, 0.16, null, null], "900 K": [-0.1, 0.12, null, null]}, "conductivity_mass_in_electron_masses": {"300 K": [0.093, 0.11, null, null], "600 K": [0.1, 0.12, null, null], "900 K": [0.12, 0.13, null, null]}, "seebeck_mass_in_electron_masses": {"300 K": [0.084, 0.093, null, null], "600 K": [0.089, 0.097, null, null], "900 K": [0.095, 0.1, null, null]}, "highest_power_factor_over_relaxation_time_1e10_W_per_m_K2_s": {"300 K": 1.1, "600 K": 3.0, "900 K": 5.4}, "doping_at_that_power_factor_per_cm3": {"300 K": 2e+18, "600 K": 7e+18, "900 K": 1e+19}, "seebeck_coefficient_at_that_power_factor_microvolt_per_K": {"300 K": -136, "600 K": -134, "900 K": -134}, "gap_of_these_bands_eV": 0.83}, "ground_state": {"method": "r²SCAN+rVV10", "program": "dft", "energy_above_hull_meV_per_atom": 18, "magnetic_order": "none"}, "notes_on_the_results": {"notes": ["The bands are r²SCAN's, corrected by a fit to HSE06's own levels at 38 k-points. Near the edges the fit misses a point that is left out of it by about 2 meV, on average.", "The bands have a gap of 0.83 eV, against a gap of 0.53 eV in r²SCAN with spin–orbit coupling.", "Within 0.3 eV of their bottom, the conduction bands have minima at Γ (one valley).", "The undoped values hang on the gap, and the coefficient above all on the assumption that electrons and holes have the same relaxation time. At 600 and 900 K they hold only for a perfect crystal, since a real one's defects can outnumber so few carriers. At 300 K the gap is too wide for the sums to give them.", "A null Seebeck coefficient at one doping is where the Fermi level would lie over 0.5 eV beyond the gap, which wasn't calculated."]}, "run_times": {"this_property": ["r²SCAN single point, 2 runs (12 atoms): 13 s (3×3×3 k-mesh) and 30 s (90 k-points) on 4 vCPUs (AMD EPYC).", "r²SCAN single point with band energies (12 atoms, 60 k-points, bands at 70 k-points): 19 s on 16 vCPUs (AMD EPYC).", "r²SCAN single point with band energies (12 atoms, 60 k-points, bands at 4 k-points): 24 s on 4 vCPUs (AMD EPYC).", "r²SCAN+SOC single point with band energies, 6 runs (12 atoms, 48 k-points): from 30 s (bands at 8 k-points) to 78 s (bands at 59 k-points) on 16 vCPUs (AMD EPYC), summing to 4.7 min.", "Gaussian-process model of a hybrid's correction to the bands, 3 runs: 1 to 2 s each on 4 vCPUs (AMD EPYC), summing to 4 s.", "HSE06+SOC single point with band energies, 5 runs (12 atoms, 3×3×3 k-mesh, bands at 6 k-points, light settings): 4.0 to 5.6 min each on 16 vCPUs (AMD EPYC), summing to 24 min.", "BoltzTraP2, band interpolation and Boltzmann transport (12 atoms, 12 bands, 121 irreducible k-points): 5 s on 4 vCPUs (AMD EPYC).", "BoltzTraP2, band interpolation and search for valleys (12 atoms, 12 bands, 121 irreducible k-points): 4 s on 4 vCPUs (AMD EPYC).", "Together these used 7.7 vCPU-hours."]}}